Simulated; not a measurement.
{"formula": "SrGa2Ge2O8", "space_group": "P2_1/c", "property": "point defect", "of": {"defect": "Al on Ge's site", "site": ["Ge", "4e", 0.0618, 0.0799, 0.7428]}, "method": {"name": "r²SCAN supercell at one k-point, searched from several starting structures in PBEsol, relaxed in VASP, given its energies by single points in our DFT code, corrected for its size, and set against HSE06's band edges", "program": "VASP 6.6.1 for the supercells' structures, with our DFT code for their energies, our DFT code for the band edges and the permittivity, and pydefect 0.10.1 for the correction", "known_error": "Twenty-four acceptors' levels were 0.26 eV from measured ones on average, and mostly too deep, and localised holes were up to 0.8 eV too deep; formation energies were 0.5 eV off for Schottky and Frenkel pairs, nearly all in halides, and a like calculation of neutral oxygen vacancies was 0.8 eV off. All those tests but the oxygen vacancies' had VASP's energies for the supercells, and not our DFT code's. The cells weren't relaxed again in our DFT code, which would usually change the energies only slightly. A capture's relaxation and emission peak are more sensitive to that."}, "notes": ["Charges from +1 to −1 were calculated, in a supercell of 104 atoms whose images lie 12.5 Å apart. There, at one mean-value k-point, away from Γ, VASP relaxed nine defect structures with PBEsol, and then, with r²SCAN, the best at each charge that the defect held. A relaxation stops, often at its first step in the second functional, once it is predicted to gain under 4 meV more in the first or 8 meV in the second, and that gain is counted. One that runs out of steps may have up to 50 meV left. The size correction (after Kumagai and Oba) uses a static permittivity of 7.0 to 7.6 by axis. Of two sites it is on the one that is lowest at a charge of −1, by 0.13 eV in PBEsol. Its other charges were started only there, and on another site its levels may differ.", "The remaining notes are on the crystal's structure and ground state.", "The gap in r²SCAN is typically 20 to 30% too narrow, by our tests."], "caution": "Some of these results are doubtful; see the notes after them.", "values": {"host_band_gap_eV": 5.15, "stable_charges": [0, -1], "further_charges_may_be_stable": true, "transition_levels": [{"charges": "0/-1", "above_valence_band_eV": 2.03, "below_conduction_band_eV": 3.11, "kind": "hole localised at the defect"}], "formation_energy_with_fermi_level_at_valence_band_top_eV": {"0": 1.9, "-1": 3.94}, "formation_energy_with_fermi_level_in_mid_gap_eV": 1.36, "growth_for_these_energies": {"favours_the_defect": "most", "chemical_potentials_from_elements_at_0_K_eV": {"Al": -6.71, "Ge": -3.39}, "in_equilibrium_with": ["O₂ gas at 1000 K and 1 bar", "solid Ga₂O₃ from the Materials Project", "solid Sr₃Al₂Ge₄O₁₄ from our own calculations"]}, "unpaired_electrons": {"0": 1, "-1": 0}, "capture_of_a_carrier": {"charge_before": 0, "captures": "electron", "zero_phonon_line_eV": 3.11, "relaxation_energy_eV": 1.27, "mean_phonon_energy_meV": 60, "huang_rhys_factor": 21.2, "classical_barrier_to_nonradiative_capture_eV": 0.67, "emission_peak_if_radiative_eV": 1.85, "emission_width_at_300_K_eV": 0.72}}, "structure": {"cell": {"a": 8.592, "b": 9.694, "c": 9.214, "beta": 90.51}, "sites": [["Sr", "4e", 0.2499, 0.0869, 0.1152], ["Ga", "4e", 0.069, 0.6934, 0.0532], ["Ga", "4e", 0.4329, 0.0762, 0.7348], ["Ge", "4e", 0.0618, 0.0799, 0.7428], ["Ge", "4e", 0.4411, 0.6986, 0.0575], ["O", "4e", 0.0166, 0.0789, 0.3089], ["O", "4e", 0.0666, 0.6271, 0.6183], ["O", "4e", 0.0697, 0.1976, 0.6001], ["O", "4e", 0.2448, 0.075, 0.8292], ["O", "4e", 0.2614, 0.6348, 0.0022], ["O", "4e", 0.4243, 0.1981, 0.5843], ["O", "4e", 0.433, 0.6296, 0.6174], ["O", "4e", 0.4809, 0.0917, 0.3055]], "relaxed_in": "r²SCAN", "starting_structure": "a measured one from the Crystallography Open Database"}, "ground_state": {"method": "r²SCAN", "program": "our DFT code", "energy_above_hull_meV_per_atom": 0, "magnetic_order": "none"}, "notes_on_the_results": {"notes": ["Aligned by the mean electrostatic potential, HSE06's valence-band top lies 0.83 eV below r²SCAN's, and its conduction-band bottom 0.37 eV above r²SCAN's, whose gap is 3.94 eV with the supercell's settings. Unless it is said below, a deep level stays put while those edges move, so its depth changes by that edge's shift.", "The formation energies and levels are from single points in our DFT code with r²SCAN, at the same k-point, on the structures that VASP relaxed: the perfect cell's and the defect's at charges of +1, 0 and −1, and also as the trapped hole distorts it. The elements' energies are our DFT code's too, as the chemical potentials are. The structures, the spins, the orbitals that decide which states count and the relaxation that follows a capture are VASP's. So are r²SCAN's own gap and band edges above, and the energy by which the perfect crystal traps a carrier, which therefore compares only roughly with the energies here.", "At the level (0/−1) the hole is localised on a single O (one with 1 Al, 1 Ga and 1 Sr neighbours). Its energy is taken from the orbital that it empties, in the distorted cell with that orbital filled, since r²SCAN would spread it out, and moves with the valence-band top from r²SCAN to HSE06. It isn't known whether the defect can turn positive, since no starting structure put a second hole into the first one's distortion.", "At a charge of −1, it has 4 O at 1.75 Å, where Ge had 4 O at 1.75 Å. At a charge of 0 the defect has the localised hole. 83% of its orbital is on one O. The O's bond to Al, of 1.74 Å, lengthens by 0.10 Å, its bond to Ga, of 1.80 Å, lengthens by 0.11 Å, and its bond to Sr, of 2.51 Å, lengthens by 0.24 Å.", "At a charge of 0 the defect can capture an electron from the conduction-band bottom, which frees 3.11 eV. The atoms then move, by 3.0 amu^½ Å in mass-weighted distance, and give 1.27 eV to phonons, so the emission peaks at 1.85 eV. Of that relaxation, 0.36 eV is the correction for the cell's size, mostly for the ions' polarisation beyond it. The motion and its forces are only those within the cell. By the forces that set off that motion, the phonons' mean energy is 60 meV, and so the Huang–Rhys factor is 21. That makes the band 0.65 eV wide at half its height in the cold, and 0.72 eV at 300 K. The two states' parabolas cross 0.67 eV up, which is the classical barrier to capture without light. Any error in HSE06's gap passes into these energies. Stiff modes rule the phonons' mean energy, so the Huang–Rhys factor is a lower bound. In our tests in GaN, this method's emission peaks were 0.15 to 0.9 eV too low.", "These further numbers aren't settled. A state at a charge of +1 isn't counted, since this method can't put a further, loosely held hole on the same footing as the trapped first one. If it is counted, then by r²SCAN's own states, at +1, 0 and −1, without the trapped one, (+1/0) lies 0.44 eV above the valence-band top.", "By this method a hole also traps itself in the perfect crystal, by 0.90 eV, so no more than the rest of its depth binds it to the defect.", "O₂ is taken as no richer than at 1000 K and 1 bar, and all else is at 0 K. With the Fermi level less than 1.21 eV below the conduction-band bottom its energy is below zero, so it would form until it had pushed the Fermi level back.", "Only the nearest neighbours are listed, so longer bonds may be left out. HSE06 often makes so wide a gap too narrow, by a few tenths of an eV or, in the widest, by over 2 eV, so levels may lie further from one edge or both than is given, and one just inside the true gap may be missed. The edges' error also passes into the formation energies of charged states, and of those with a shallow or localised carrier."]}, "run_times": {"this_property": ["Our DFT code, r²SCAN single point (52 atoms, 16 k-points): 18 s on 16 vCPUs (AMD EPYC).", "Our DFT code, r²SCAN single point, 5 runs (104 atoms, 1 k-point): from 92 s to 3.4 min (spin-polarised) on 4 vCPUs (Intel Xeon), summing to 12 min.", "Our DFT code, HSE06 single point (52 atoms, 8 k-points): 2.4 min on 32 vCPUs (AMD EPYC).", "Our DFT code, r²SCAN single point with band energies (52 atoms, 36 k-points, bands at 4 k-points): 25 s on 16 vCPUs (AMD EPYC).", "Our DFT code, r²SCAN single point with band energies (52 atoms, 36 k-points, bands at 12 k-points): 3.0 min on 4 vCPUs (Intel Xeon).", "Our DFT code, r²SCAN DFPT Γ-point phonons, permittivity and Born charges with their ground state (52 atoms, 16 k-points, further k-points of its own for the field's response): 5.2 min on 16 vCPUs (AMD EPYC).", "pydefect, finite-size charge corrections, 19 runs: 2 to 3 s each on 4 vCPUs (AMD EPYC), summing to 45 s.", "Its runs, timed or not, include those on the perfect crystal, and any on an element, but not those behind its hull of competing phases."]}}